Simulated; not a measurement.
{"material": "amorphous SiO₂/largely crystalline HfO₂ with an oxide layer of 75% Ac and 25% Mg", "family": "dipole layers between amorphous silica and largely crystalline hafnia", "design": {"dopant": "Mg", "codopant": "Ac", "share": 75}, "added_cations_1e14_per_cm2": {"Ac": 5.44, "Mg": 1.81}, "method": "Learned potentials made this structure. NEP89 quenched the two films, and PET-MAD relaxed them, and then, with every mass set to 25 u, melted the middle of the stack at 5000 K, held it at 3200 K for 4.5 ps, cooled it to 1400 K in 9 ps and then to 100 K, and relaxed it. r²SCAN at 500 eV (PAW, Γ point, dipole correction) then relaxed it for up to 12 steps, towards 0.12 eV/Å. Atoms tagged 0 stayed where the potentials put them, and those tagged 2 moved as one body. The undoped stacks' and crystalline oxides' values were calculated beforehand in the DFT code, with the same PAW files. A threshold shift is the vacuum step of a blank, which is the same stack with a layer of HfO₂, less this stack's.", "check_against_measurements": "This method missed its check: for six elements, differences between mean shifts were 0.32 V off, where 0.25 was allowed and predicting no change gives 0.44. That supports a large change's direction, and not its size. The other quantities are unchecked. No measured shift was compared for Ac.", "limits": "There is no silicon channel, gate metal or fixed charge, and the layer was put at the interface by hand. The potentials have no explicit long-range electrostatics. PET-MAD's energies favour large dipoles more than r²SCAN's do, so it probably exaggerates differences between layers. The slab's free faces can set its gap. The melt's height is fixed by an assumed volume for each oxide, which the added thickness mostly repeats.", "note": "This is one small glass. Its step scatters from glass to glass by 0.6 to 1.2 V, depending on the layer, so only the mean of many is a prediction. A state's shares are as the DFT code divides it among the atoms, and another division would give other shares.", "zero_of_the_shifts": "The blank only adds HfO₂ to HfO₂, which should shift nothing, yet its vacuum step lies 0.26 ± 0.05 V from that of the stack with no layer, for an unknown cause. So the zero of these shifts is unsure by about that much, and those from the blank were mostly more negative than the measured ones.", "threshold_shift_of_all_cells_V": {"mean": -0.437, "standard_error": 0.076, "cells": 127, "mean_from_the_stack_with_no_layer": -0.168}, "r2SCAN": {"vacuum_step_hafnia_less_silica_eV": -1.367, "slab_gap_eV": 3.483, "highest_filled_state_shares": {"Si": 0.07, "O": 0.93, "Hf": 0.0, "Ac": 0.0, "Mg": 0.0}, "lowest_empty_state_shares": {"Si": 0.02, "O": 0.54, "Hf": 0.36, "Ac": 0.07, "Mg": 0.01}, "threshold_shift_V": -0.466, "largest_force_left_eV_per_angstrom": 0.337, "dopants": {"Ac": {"effective_coordination_number": 5.99, "oxygen_bond_angstrom": 2.548, "share_of_its_oxygens_on_Si": 0.57, "share_of_its_oxygens_on_Hf": 0.54}, "Mg": {"effective_coordination_number": 3.74, "oxygen_bond_angstrom": 2.032, "share_of_its_oxygens_on_Si": 0.5, "share_of_its_oxygens_on_Hf": 0.5}}, "Si_O_Si_bridges": 40, "oxygens_on_one_Si": 16, "O_O_bonds": 0}, "structure_from_the_learned_potentials": {"cell_angstrom": [10.5, 10.5, 30.0], "elements": "Si O O O O Si O Si O O O O O O O O Si O O O O Si Si O Si Si Si Si O O O O O O O O O Si O O O Si Si O O O Si O Si Si Si Si O O Si O O O O O O O Si Si O O Si Si O Si O O Hf O O O Hf O O Hf O Hf Hf Hf O O O Hf Hf Hf O O O O O O O O O O O Hf O Hf Hf O O O Hf Hf O Hf O Hf O O O O O Hf Hf O O O O O Hf O O O O Hf Hf O Hf O O O O O O O Hf Hf O O O Ac O O Mg O Ac O Ac O O Ac Ac Ac O Mg O", "tags": "1111100110011010000000000111011101111111110010011001101101101011000000012121111111212112121212121221222211211111112122222122211122122111222212221111111111111111111", "positions_angstrom": [[2.363, 7.706, 15.879], [3.862, 2.656, 13.113], [5.587, 6.697, 11.86], [0.431, 2.852, 14.682], [3.304, 8.551, 11.773], [8.188, 0.898, 7.106], [1.486, 5.811, 5.457], [2.759, 10.028, 11.345], [10.239, 7.897, 12.562], [5.612, 6.841, 7.453], [10.018, 4.666, 8.716], [8.083, 1.882, 10.969], [9.239, 4.839, 13.838], [2.063, 1.444, 8.077], [8.902, 8.988, 10.491], [3.98, 1.221, 6.128], [5.26, 0.381, 6.699], [0.76, 6.857, 7.772], [5.217, 0.581, 8.299], [10.128, 4.132, 6.21], [8.543, 2.496, 7.432], [6.962, 6.324, 8.252], [1.515, 7.2, 6.366], [6.756, 0.891, 6.294], [4.861, 9.972, 9.408], [10.448, 3.749, 13.462], [9.652, 1.552, 11.302], [7.706, 8.598, 14.51], [9.312, 0.175, 6.131], [4.154, 0.075, 10.689], [6.492, 5.544, 9.626], [2.685, 2.611, 10.712], [3.102, 7.544, 6.58], [1.776, 7.085, 14.47], [4.963, 0.245, 13.632], [2.486, 0.352, 12.72], [6.275, 9.37, 10.112], [6.306, 0.88, 14.376], [1.633, 10.205, 10.216], [10.343, 1.472, 9.834], [5.484, 2.223, 11.112], [3.516, 1.134, 13.688], [1.259, 4.335, 6.17], [4.125, 8.691, 8.714], [1.548, 5.824, 10.024], [7.865, 5.227, 7.386], [2.407, 1.551, 6.446], [6.938, 4.227, 11.928], [5.945, 5.321, 11.14], [0.943, 5.465, 8.593], [9.067, 4.085, 7.465], [7.777, 9.147, 9.375], [1.112, 4.924, 13.304], [0.387, 9.993, 7.996], [9.245, 9.074, 12.054], [7.0, 1.979, 13.332], [1.448, 0.438, 5.75], [9.724, 0.154, 12.198], [3.004, 1.338, 15.192], [7.754, 7.709, 8.685], [10.148, 2.827, 12.165], [8.077, 10.421, 8.451], [6.892, 2.576, 11.783], [4.008, 2.928, 11.412], [0.643, 8.482, 5.813], [5.111, 9.277, 6.374], [0.287, 9.986, 6.373], [4.492, 8.036, 7.258], [2.027, 2.975, 5.713], [0.948, 0.635, 8.997], [1.867, 4.512, 7.673], [7.267, 10.159, 14.812], [8.517, 9.886, 23.005], [6.221, 9.105, 17.312], [4.636, 9.879, 24.491], [8.558, 1.296, 18.771], [7.466, 9.915, 18.591], [3.801, 7.979, 18.694], [5.756, 6.336, 19.849], [2.017, 2.948, 19.162], [9.107, 9.908, 20.709], [4.872, 8.15, 20.419], [0.682, 1.124, 24.102], [10.318, 6.601, 14.197], [7.402, 1.137, 22.722], [8.937, 6.317, 20.932], [9.242, 8.266, 15.005], [5.934, 1.132, 24.115], [9.952, 8.089, 17.136], [3.274, 6.37, 23.011], [6.004, 0.938, 18.695], [1.827, 9.872, 24.529], [8.645, 2.871, 20.87], [4.636, 6.374, 24.492], [3.305, 6.413, 20.856], [1.829, 6.369, 24.53], [8.672, 3.04, 16.621], [7.082, 6.386, 24.543], [1.832, 2.871, 24.528], [0.899, 5.09, 19.3], [4.686, 4.63, 22.527], [0.685, 8.123, 24.106], [4.683, 1.127, 22.53], [0.684, 4.622, 24.105], [7.399, 3.064, 18.532], [3.443, 1.556, 18.709], [4.64, 2.882, 24.484], [5.872, 1.749, 15.638], [9.694, 8.025, 20.33], [9.899, 1.306, 20.329], [10.096, 6.192, 16.23], [4.704, 1.285, 20.28], [3.467, 4.67, 18.805], [9.868, 4.523, 20.468], [9.929, 1.136, 22.518], [3.47, 2.905, 20.867], [9.934, 8.131, 22.522], [4.687, 8.122, 22.533], [9.887, 9.886, 24.476], [5.933, 4.632, 24.117], [8.52, 6.386, 23.011], [4.77, 5.063, 15.219], [7.405, 8.134, 22.725], [7.082, 2.883, 24.537], [7.079, 9.883, 24.534], [1.261, 8.769, 16.472], [4.771, 4.712, 20.378], [3.832, 9.974, 20.804], [2.156, 1.122, 22.714], [9.888, 6.38, 24.484], [8.798, 4.463, 18.791], [8.518, 2.886, 23.006], [3.272, 9.873, 23.012], [0.678, 7.795, 19.016], [2.367, 6.484, 18.986], [0.684, 2.92, 20.68], [9.931, 4.634, 22.521], [2.16, 8.121, 22.721], [7.404, 4.639, 22.726], [2.156, 4.622, 22.716], [0.778, 1.188, 18.875], [9.89, 2.882, 24.478], [5.935, 8.129, 24.12], [3.272, 2.874, 23.007], [9.091, 9.849, 17.127], [6.791, 7.393, 14.978], [7.78, 8.765, 12.825], [4.288, 10.494, 17.023], [5.97, 3.141, 20.06], [4.47, 4.543, 11.23], [10.034, 4.494, 17.26], [2.491, 6.389, 16.889], [6.939, 4.07, 15.09], [1.237, 3.358, 17.3], [2.771, 3.96, 15.456], [8.57, 7.954, 18.689], [6.469, 9.219, 20.178], [10.349, 1.302, 16.581], [5.448, 6.753, 17.004], [2.685, 6.243, 11.869], [6.38, 4.319, 17.38], [5.48, 8.608, 11.952], [3.806, 8.374, 15.759]]}, "structure_after_r2SCAN": {"cell_angstrom": [10.5, 10.5, 30.0], "elements": "Si O O O O Si O Si O O O O O O O O Si O O O O Si Si O Si Si Si Si O O O O O O O O O Si O O O Si Si O O O Si O Si Si Si Si O O Si O O O O O O O Si Si O O Si Si O Si O O Hf O O O Hf O O Hf O Hf Hf Hf O O O Hf Hf Hf O O O O O O O O O O O Hf O Hf Hf O O O Hf Hf O Hf O Hf O O O O O Hf Hf O O O O O Hf O O O O Hf Hf O Hf O O O O O O O Hf Hf O O O Ac O O Mg O Ac O Ac O O Ac Ac Ac O Mg O", "tags": "1111100110011010000000000111011101111111110010011001101101101011000000012121111111212112121212121221222211211111112122222122211122122111222212221111111111111111111", "positions_angstrom": [[2.186, 8.177, 15.651], [3.776, 2.949, 12.931], [5.465, 6.802, 11.74], [0.251, 3.248, 14.528], [3.304, 8.782, 11.923], [8.188, 0.898, 7.106], [1.486, 5.811, 5.457], [2.756, 10.214, 11.369], [10.155, 8.334, 12.635], [5.612, 6.841, 7.453], [10.018, 4.666, 8.716], [8.033, 2.172, 10.778], [9.073, 5.19, 13.636], [2.063, 1.444, 8.077], [8.936, 9.089, 10.441], [3.98, 1.221, 6.128], [5.26, 0.381, 6.699], [0.76, 6.857, 7.772], [5.217, 0.581, 8.299], [10.128, 4.132, 6.21], [8.543, 2.496, 7.432], [6.962, 6.324, 8.252], [1.515, 7.2, 6.366], [6.756, 0.891, 6.294], [4.861, 9.972, 9.408], [10.292, 4.106, 13.268], [9.601, 1.851, 11.136], [7.447, 9.07, 14.316], [9.312, 0.175, 6.131], [4.114, 0.178, 10.607], [6.462, 5.544, 9.572], [2.627, 2.588, 10.546], [3.102, 7.544, 6.58], [1.69, 7.354, 14.32], [4.837, 0.616, 13.688], [2.421, 0.622, 12.68], [6.266, 9.386, 10.099], [6.214, 1.277, 14.298], [1.585, 10.249, 10.252], [10.336, 1.578, 9.72], [5.411, 2.386, 10.944], [3.396, 1.496, 13.622], [1.259, 4.335, 6.17], [4.125, 8.691, 8.714], [1.526, 5.848, 10.014], [7.865, 5.227, 7.386], [2.407, 1.551, 6.446], [6.794, 4.396, 11.858], [5.803, 5.43, 11.03], [0.943, 5.465, 8.593], [9.067, 4.085, 7.465], [7.749, 9.156, 9.378], [0.949, 5.282, 13.163], [0.387, 9.993, 7.996], [9.188, 9.435, 11.975], [6.936, 2.23, 13.167], [1.448, 0.438, 5.75], [9.644, 0.504, 12.085], [2.82, 1.802, 15.092], [7.754, 7.709, 8.685], [10.071, 3.164, 11.969], [8.077, 10.421, 8.451], [6.805, 2.762, 11.616], [3.912, 3.062, 11.218], [0.643, 8.482, 5.813], [5.111, 9.277, 6.374], [0.287, 9.986, 6.373], [4.492, 8.036, 7.258], [2.027, 2.975, 5.713], [0.948, 0.635, 8.997], [1.867, 4.512, 7.673], [7.274, 10.639, 14.715], [8.52, 10.496, 22.797], [6.148, 9.602, 17.089], [4.64, 10.489, 24.283], [8.566, 1.818, 18.529], [7.394, 10.465, 18.337], [3.701, 8.615, 18.488], [5.695, 6.959, 19.609], [1.96, 3.522, 18.998], [9.063, 10.491, 20.55], [4.807, 8.769, 20.192], [0.686, 1.734, 23.894], [10.193, 6.911, 14.069], [7.405, 1.747, 22.513], [8.903, 6.899, 20.726], [8.751, 8.349, 14.986], [5.937, 1.742, 23.907], [9.759, 8.488, 16.957], [3.278, 6.98, 22.802], [5.996, 1.557, 18.442], [1.831, 10.482, 24.321], [8.608, 3.431, 20.709], [4.64, 6.983, 24.284], [3.29, 7.037, 20.661], [1.832, 6.979, 24.321], [8.482, 3.45, 16.358], [7.085, 6.995, 24.335], [1.835, 3.48, 24.32], [0.92, 5.674, 19.27], [4.69, 5.239, 22.319], [0.688, 8.732, 23.898], [4.686, 1.737, 22.322], [0.687, 5.232, 23.897], [7.282, 3.541, 18.177], [3.431, 2.181, 18.518], [4.643, 3.491, 24.276], [5.796, 2.214, 15.512], [9.637, 8.614, 20.131], [9.846, 1.873, 20.119], [10.077, 6.57, 16.077], [4.692, 1.91, 20.047], [3.441, 5.282, 18.59], [9.781, 5.089, 20.238], [9.933, 1.746, 22.31], [3.447, 3.515, 20.674], [9.937, 8.74, 22.314], [4.69, 8.731, 22.325], [9.89, 10.495, 24.268], [5.937, 5.242, 23.909], [8.523, 6.995, 22.802], [4.573, 5.54, 14.951], [7.408, 8.743, 22.517], [7.086, 3.493, 24.329], [7.083, 10.493, 24.326], [0.982, 9.181, 16.131], [4.75, 5.324, 20.146], [3.778, 10.594, 20.608], [2.159, 1.732, 22.506], [9.891, 6.99, 24.276], [8.762, 4.887, 18.552], [8.521, 3.496, 22.798], [3.276, 10.483, 22.804], [0.573, 8.331, 18.781], [2.301, 7.064, 18.81], [0.613, 3.491, 20.481], [9.935, 5.244, 22.313], [2.164, 8.73, 22.512], [7.408, 5.249, 22.518], [2.16, 5.231, 22.507], [0.789, 1.703, 18.737], [9.893, 3.492, 24.27], [5.939, 8.739, 23.911], [3.276, 3.483, 22.799], [8.996, 10.284, 16.883], [6.131, 8.166, 14.35], [7.694, 9.225, 12.675], [4.145, 10.973, 16.867], [5.926, 3.748, 19.806], [4.332, 4.679, 11.001], [9.822, 4.849, 16.926], [2.432, 6.937, 16.737], [6.726, 4.449, 14.786], [1.088, 3.895, 17.171], [2.531, 4.504, 15.275], [8.45, 8.512, 18.556], [6.388, 9.873, 19.967], [10.317, 1.71, 16.426], [5.22, 7.252, 16.727], [2.681, 6.488, 11.819], [6.324, 4.922, 17.114], [5.448, 8.608, 12.364], [3.576, 8.941, 15.543]]}, "run_times": ["melt and quench of 2 cells with the learned potential PET-MAD, 64 runs (163 atoms): 2,132 to 4,833 s each on 4 vCPUs (AMD EPYC, Intel Xeon).", "r²SCAN relaxation, 127 runs (163 atoms): 269 to 2,180 s each on 16 vCPUs (AMD EPYC, Intel Xeon).", "HSE06 single point, 4 runs (163 atoms): 701 to 1,604 s each on 16 vCPUs (AMD EPYC, Intel Xeon)."]}